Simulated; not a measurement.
{"formula": "C17H12FN3OS2", "space_group": "P-1", "property": "spin–orbit splittings at the band edges", "method": {"name": "r²SCAN with spin–orbit coupling", "program": "dft", "known_error": "In our tests on 11 semiconductors with no atom heavier than tellurium, r²SCAN's split-off energies were typically 5% under the measured ones (in Carrier and Wei, arXiv:cond-mat/0403409), while its gaps are usually too narrow, and its spin splittings have had only one test against measurement (Sakano et al., arXiv:1205.3005)."}, "notes": ["The bands, and so the gap, were made self-consistent with spin–orbit coupling, with no atom moved.", "The crystal has an inversion, which with time reversal keeps every level twofold, so no band's spins are split.", "Coordinates of k are in the reciprocal axes of the conventional cell.", "The remaining notes are on the crystal's structure and ground state.", "In a crystal of molecules, the gap in r²SCAN+rVV10 was typically 35 to 45% narrower than by G₀W₀ in our tests."], "values": {"r²SCAN_gap_without_the_coupling_eV": 2.98, "r²SCAN_gap_with_the_coupling_eV": 2.98, "valence_top_at": "zone-boundary point k = (0.5, 0, −0.5)", "conduction_bottom_at": "zone-boundary point k = (0.5, −0.5, 0)", "valence_spin_splitting_meV": 0, "valence_spin_splitting_coefficient_α_eV_Å": 0, "conduction_spin_splitting_meV": 0, "conduction_spin_splitting_coefficient_α_eV_Å": 0}, "structure": {"cell": {"a": 6.292, "b": 10.696, "c": 11.154, "alpha": 98.54, "beta": 94.7, "gamma": 99.62}, "sites": [["C", "2i", 0.0099, 0.3631, 0.321], ["C", "2i", 0.0422, 0.2804, 0.5072], ["C", "2i", 0.1238, 0.3023, 0.3991], ["C", "2i", 0.1482, 0.6828, 0.4595], ["C", "2i", 0.1825, 0.5976, 0.6483], ["C", "2i", 0.2062, 0.8829, 0.237], ["C", "2i", 0.2244, 0.9805, 0.3366], ["C", "2i", 0.2596, 0.6209, 0.5379], ["C", "2i", 0.2957, 0.525, 0.7247], ["C", "2i", 0.3034, 0.2696, 0.0164], ["C", "2i", 0.362, 0.7555, 0.0709], ["C", "2i", 0.3767, 0.1714, 0.0864], ["C", "2i", 0.3891, 0.8584, 0.1817], ["C", "2i", 0.3913, 0.9682, 0.6742], ["C", "2i", 0.4137, 0.3902, 0.8574], ["C", "2i", 0.4259, 0.0551, 0.3812], ["C", "2i", 0.4092, 0.0665, 0.773], ["H", "2i", 0.0737, 0.3814, 0.2367], ["H", "2i", 0.05, 0.8227, 0.2033], ["H", "2i", 0.0817, 0.9965, 0.3807], ["H", "2i", 0.205, 0.6977, 0.3727], ["H", "2i", 0.2763, 0.2753, 0.3783], ["H", "2i", 0.2161, 0.6843, 0.0698], ["H", "2i", 0.2343, 0.9097, 0.6398], ["H", "2i", 0.2646, 0.0841, 0.8143], ["H", "2i", 0.2805, 0.0763, 0.0493], ["H", "2i", 0.3514, 0.1948, 0.182], ["H", "2i", 0.4034, 0.5862, 0.5107], ["H", "2i", 0.4419, 0.1292, 0.4606], ["O", "2i", 0.1328, 0.3087, 0.0238], ["N", "2i", 0.4439, 0.5786, 0.2172], ["N", "2i", 0.4504, 0.3085, 0.9386], ["N", "2i", 0.4874, 0.4981, 0.7072], ["S", "2i", 0.181, 0.4558, 0.8424], ["S", "2i", 0.3378, 0.8212, 0.9282], ["F", "2i", 0.1568, 0.2233, 0.5843]], "relaxed_in": "r²SCAN+rVV10", "starting_structure": "a measured one from the Crystallography Open Database"}, "ground_state": {"method": "r²SCAN+rVV10", "program": "dft", "energy_above_hull_meV_per_atom": 278, "magnetic_order": "none"}, "notes_on_the_results": {"notes": ["Without the coupling, neither edge is a threefold level that lies clear of the other bands, so no split-off energy is given.", "The remaining notes are on the crystal's structure and ground state.", "Its volume ends 7% smaller than in the measured structure from which it began. The calculation leaves out thermal and zero-point expansion."]}, "run_times": {"this_property": ["r²SCAN single point, 2 runs (72 atoms): 19 s (16 k-points) and 42 s (60 k-points) on 16 vCPUs (Intel Xeon).", "r²SCAN single point with band energies, 2 runs (72 atoms, 16 k-points): 38 s (bands at 68 k-points) and 74 s (bands at 81 k-points) on 16 vCPUs (Intel Xeon).", "r²SCAN+SOC single point with band energies (72 atoms, 16 k-points, with a search for the band edges over many further k-points): 47 s on 16 vCPUs (Intel Xeon).", "Together these used 59 vCPU-minutes."]}}